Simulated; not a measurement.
{"formula": "Pd3Sn", "space_group": "Pm-3m", "property": "surface energy and work function", "of": {"face": "(1 1 0)", "terminations": ["PdSn, with 2 Pd at 1.42 Å beneath it as cut", "2 Pd, with PdSn at 1.41 Å beneath it as cut"]}, "method": {"name": "r²SCAN on a slab", "program": "dft", "known_error": "In our r²SCAN tests, work functions were 0.2 eV too low on average and up to 0.7 (37 faces of 16 crystals), and five elements' mean surface energies within 21% of measurement; compounds' are untested."}, "notes": ["The surface stress is rough: in our test on one face of a metal, it went from 0.8 to 1.9 N/m with the mesh and the thickness.", "The cut breaks 26.5 Pd–Pd (2.83 Å) and 26.5 Pd–Sn (2.83 Å) bonds per nm², for the two new faces together.", "The slab's two sides differ, so its energy and stress are their means, and any pair of numbers is in the order of the terminations.", "The slab is bare and stoichiometric. A learned potential (PET-OMat) chose its cut and starting positions, from which r²SCAN relaxed it, with its middle held. A reconstruction may have been missed, and no other thickness was tried.", "The values leave out spin–orbit coupling."], "caution": "The crystal's structure or ground state is in some doubt; see the notes after the results.", "structure": {"cell": {"a": 4.002}, "sites": [["Pd", "3c", 0, 0.5, 0.5], ["Sn", "1a", 0, 0, 0]], "relaxed_in": "r²SCAN", "starting_structure": "a measured one from the Crystallography Open Database", "slab": {"atoms": 24, "thickness_A": 17.0, "surface_cell": {"a": 4.0, "b": 5.66, "gamma": 90.0}}}, "values": {"mean_surface_energy_J_per_m2": 1.5, "work_function_eV": [4.48, 4.26], "mean_tensile_surface_stress_averaged_over_directions_N_per_m": 0.9, "outer_atoms_move_out_from_slab_middle_A": [{"Pd": -0.1, "Sn": -0.11}, {"Pd": -0.16}]}, "ground_state": {"method": "r²SCAN", "program": "dft", "energy_above_hull_meV_per_atom": 0, "magnetic_order": "none"}, "notes_on_the_results": {"notes": ["Another cut of this face gives 1.5 J/m².", "The remaining notes are on the crystal's structure and ground state.", "Learned potentials relaxed some other structures of this formula and put them higher, and DFT didn't calculate them, so one may still be lower.", "Spin–orbit coupling takes the ground state's density of states at the Fermi level from 0.21 to 0.16 per eV per atom."]}, "run_times": {"this_property": ["The learned potential PET-OMat, first guess at the structure, which DFT may not use (4 atoms): 16 s on 4 vCPUs (AMD EPYC).", "The learned potential PET-OMat, screening and relaxations of candidate slabs, 3 runs (at most 112 atoms): from 25 s (1 face) to 78 s (8 faces) on 16 vCPUs (AMD EPYC), summing to 2.3 min.", "r²SCAN relaxation in a fixed cell, 5 runs (cell with vacuum): from 55 s (16 atoms, 81 k-points, 4 steps) to 4.4 min (48 atoms, 35 k-points, 4 steps) on 16 vCPUs (AMD EPYC), summing to 12 min.", "r²SCAN single point, 4 runs (cell with vacuum): from 24 s (28 atoms, 100 k-points) to 4.4 min (48 atoms, 70 k-points) on 16 vCPUs, summing to 8.5 min.", "r²SCAN single point, 5 runs: from 28 s (4 atoms, 3,332 k-points) to 2.4 min (16 atoms, 196 k-points, cell with vacuum) on 4 vCPUs, summing to 7.7 min.", "Together these used 6.7 vCPU-hours.", "These runs were for 5 cuts of its faces together."]}}